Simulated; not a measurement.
{"defect": "interstitial H", "place": "0.6 Å into the amorphous Si₃N₄ from interface 1, Si(111) under Si₃N₄", "stack": "Si₃N₄ on Si(111)", "series": ["interstitial H in a stack of Si₃N₄ on Si(111), by its depth at interface 1, Si(111) under Si₃N₄"], "model": "The clean cell has 280 atoms and is 11.5 × 13.3 Å in the plane. It repeats 15 Å of Si and 12 Å of amorphous Si₃N₄, with no vacuum. In the plane the Si has r²SCAN's lattice constant (a = 5.444 Å). The film is one small network of about 2.8 g/cm³, which stands in for the glass. 15% of its atoms are H, which its band edges and permittivity leave out. The channel's atoms with one, two and three bonds to N number 11, 0 and 0 at interface 1, and 11, 0 and 0 at interface 2. The cell has one twofold N atom and one fourfold N atom. The cell is one of 48 networks that were annealed by switching bonds under a model of springs, with 25 H atoms on chosen sorts of site. The learned potential PET-MAD relaxed the lowest, and r²SCAN chose among eight for a low energy, a clean gap, a small field in the channel and a usual density. The cell was aged until 47 anneals and pushes with PET-MAD proposed nothing that r²SCAN put 0.01 eV lower. r²SCAN then relaxed its atoms and its period. A real interface has many local structures, and this is only one.", "method": "Plane-wave PAW DFT in our DFT code, with waves that fade out about a cutoff of 510 eV and end at 561, the one k-point (¼, ¼, ¼) and 0.01 eV of Gaussian smearing. The meta-GGA r²SCAN and the screened hybrid HSE06 each relaxed all the atoms, at a fixed lattice. The learned potential PET-MAD, which knows no charge, relaxed 72 starts near this site and proposed 31 forms. Rough neutral single points, and then the relaxed states' orbitals, suggested which charges could be stable with the Fermi level between about -1.5 and 2.7 eV on HSE06's scale below. No charge past ±4 was tried, nor past ±2 in a cell that differs from the clean one only by an O atom or an added H. r²SCAN relaxed the likeliest forms, and some that were built by rule, with the charge +1, 0 or −1. In each charge that it held, it also relaxed any new form among the lowest two that another learned potential found from those forms and 32 or more distortions. That search had two rounds, whose starts and forms are counted together, repeats included. The second had more and other distortions, and handed up to twice as many forms to r²SCAN. HSE06 relaxed the lowest of them and further starts, with the charge +1, 0 or −1. Each charge's lowest state was then solved again, in every functional, with a free spin and a search for lower electronic states. A charge counts only if it stays at the defect. Its periodic images are removed by this study's own solution of Komsa and Pasquarello's model, with a Gaussian charge and a fitted dipole between layers of calculated permittivity, lined up at the far atoms. As a check, HSE06 relaxed each state again in a cell of twice the area, without that search. A layer's band edges are calculated apart, in the same functional on a k-mesh, and lined up by the potential at its inner atoms. They are the bulk material's, and lack a thin layer's confinement, though a monolayer's are those of the lone sheet. A crystal's have r²SCAN's shift from spin–orbit coupling, which nothing else has, and a glass's lie in the tails of its bands. No energy has vibrations or temperature.", "known_errors": "Against 10 measured levels of dangling bonds at Si and SiC under SiO₂, HSE06 was 0.58 eV off on average (28% of the gap). That failed our check, as it did no better between like cases than predicting no change. On Si its +1/0 levels were on average 0.31 eV too low (28%), and its 0/−1 levels 0.13 eV too high (12%). On SiC those of a C adatom over a second-layer C, which may not be the measured centre, were 2.01 eV too high (62%). Against 46 measured levels of main-group defects in bulk crystals, placed in the middle of such stacks' channels, HSE06 gave a value for 43, and was 0.13 eV off on average (7% of the gap). That missed our marks, but beat predicting no change between like cases. Against 24 measured levels of transition metals placed likewise, HSE06 was 0.18 eV off on average (13% of the gap). That passed our check. Against 9 measured levels in insulators, which are less surely assigned, HSE06 gave a value for 7, and was 0.54 eV off on average (8% of the insulator's calculated gap), mostly too low. That missed our marks, but beat predicting no change between like cases. Against 36 measured valence offsets at insulators, HSE06 was 0.73 eV off on average (36% of their size), mostly too low. That missed our marks, but beat predicting no change between like cases. HSE06's isotropic hyperfine couplings were a median of 22% from 9 measured ones. That missed our marks, but beat predicting no change between like cases. This stack's HSE06 barrier for holes from Si into amorphous Si₃N₄, as a mean over its interfaces, is 0.50 eV (26%) under the median of 5 laboratories' measurements. This stack's HSE06 barrier for electrons from the valence edge of Si into amorphous Si₃N₄, as a mean over its interfaces, is 0.13 eV (4%) under one laboratory's measurement. At the nitride's K centre (a dangling bond on Si with three N behind it), HSE06 had the neutral's spin on that Si, as measured, at 6 of 6 sites, and the measured negative U at 2 of 6 sites (with no value at 1). The mean of its two levels was 1.22 eV too low (27% of the gap). This is no independent check. A 4×4 k-mesh moved r²SCAN's formation energies of seven defects by up to 0.03 eV (about 1%) in a stack on Si that is 12 Å wide, and a Si vacancy's by 0.18 eV (about 5%) in one of 11 Å. The search for forms had one round unless the method says two, and it can miss a lower one, above all in a glass. After one round, a harder search put some charge over 0.1 eV lower in r²SCAN in 18 of 70 random defects, by 0.55 eV on average (19% of those formation energies) and up to 1.3. After two, a third round did so in 8 of 50 others, by 0.47 eV on average (23% of those formation energies) and up to 1.0. A state with fewer than two unpaired electrons had our DFT code's light search for lower electronic states, and its standard one lowered none of 180 such states. In 139 defects, VASP's r²SCAN levels on the same structures differed by 0.02 eV on average (0.8% of the first layer's HSE06 gap).", "notes": ["In HSE06's charge 0 the defect's rebonding has left Si104 short of a bond, about 5 Å away and 1.8 Å into the Si from interface 1, Si(111) under Si₃N₄. In charge 0 an unpaired electron is centred there. A carrier on such an atom counts as staying at the defect, but the place given and the model of the images don't follow it there. ", "The defect may have further levels in its own layer's wider gap, since a charge whose orbital lies in the bands of Si can't be kept on it here.", "At a level outside the gap of Si, one of the two charges would in time give its carrier to those bands. It stays at the defect here, since this thin cell's gap is wider or its own atoms hold it."], "conventions": "Edges, levels and orbitals count from each functional's own valence edge of Si, where that layer comes nearest to the defect. A formation energy has the Fermi level there, and exchanges atoms with H₂ molecules. Atoms keep their numbers in the clean stack. The near atoms' places count from the defect's centre, with z across the layers. Each is at its periodic image nearest that, so a bond may cross the cell's edge. An IAO charge is an atom's charge in our DFT code's intrinsic atomic orbitals. A distortion includes any shift of whole layers against each other, which so small a cell can exaggerate.", "band_edges_eV": {"HSE06": {"Si": {"valence": 0.0, "conduction": 1.13}, "amorphous Si₃N₄": {"valence": -1.49, "conduction": 2.95}}, "HISS": {"Si": {"valence": 0.0, "conduction": 1.41}, "amorphous Si₃N₄": {"valence": -1.77, "conduction": 3.5}}, "TASK": {"Si": {"valence": 0.0, "conduction": 1.0}, "amorphous Si₃N₄": {"valence": -1.39, "conduction": 3.12}}, "r²SCAN": {"Si": {"valence": 0.0, "conduction": 0.76}, "amorphous Si₃N₄": {"valence": -1.16, "conduction": 2.4}}, "G₀W₀ from HSE06, in the bulk crystal, on HSE06's scale, with no like correction to the defect's levels": {"known_error": "G₀W₀'s edges aren't shown to be better than the hybrids'. It has no vertex terms or vibrations, its gap of Si is 1.41 eV, or 26% over the 1.12 measured at room temperature, and a start from r²SCAN made seven crystals' gaps 6 to 15% narrower.", "Si": {"valence": -0.55, "conduction": 0.86}}}, "lowest held charges as the Fermi level rises through the gap of Si": {"HSE06": ["+1", "−1"], "HISS": ["+1", "−1"], "TASK": ["+1", "−1"], "r²SCAN": ["+1"]}, "charge_transition_levels": [{"charges": "+1/0", "eV": {"HSE06": 1.62, "HISS": 1.82, "TASK": 1.15, "r²SCAN": 1.15}, "against Si": {"over the conduction edge": ["HSE06", "HISS", "TASK", "r²SCAN"]}, "in_HSE06": {"both_charges_can_be_the_lowest": false, "mass_weighted_distortion_angstrom_root_u": 5.8, "note": "The two charges differ in their bonds, so the distortion and any relaxation energy include that rebonding, which may have a barrier.", "from the edges of Si, eV": {"over_valence": 1.62, "under_conduction": -0.49}, "from the edges of amorphous Si₃N₄, eV": {"over_valence": 3.11, "under_conduction": 1.33}, "at the fixed atoms of charge 0": {"vertical_level_eV": -0.03, "relaxation_energy_eV": 1.65}, "eV in a cell of twice the area": 1.62}}, {"charges": "+1/−1", "eV": {"HSE06": 1.12, "HISS": 1.35, "TASK": 0.75, "r²SCAN": 0.78}, "against Si": {"in the gap": ["HSE06", "HISS", "TASK"], "over the conduction edge": ["r²SCAN"]}, "in_HSE06": {"both_charges_can_be_the_lowest": true, "mass_weighted_distortion_angstrom_root_u": 5.2, "note": "The two charges differ in their bonds, so the distortion and any relaxation energy include that rebonding, which may have a barrier.", "from the edges of Si, eV": {"over_valence": 1.12, "under_conduction": 0.01}, "from the edges of amorphous Si₃N₄, eV": {"over_valence": 2.61, "under_conduction": 1.83}, "eV in a cell of twice the area": 1.12}}, {"charges": "0/−1", "eV": {"HSE06": 0.62, "HISS": 0.89, "TASK": 0.35, "r²SCAN": 0.41}, "against Si": {"in the gap": ["HSE06", "HISS", "TASK", "r²SCAN"]}, "in_HSE06": {"both_charges_can_be_the_lowest": false, "mass_weighted_distortion_angstrom_root_u": 2.5, "note": "The two charges differ in their bonds, so the distortion and any relaxation energy include that rebonding, which may have a barrier.", "from the edges of Si, eV": {"over_valence": 0.62, "under_conduction": 0.5}, "from the edges of amorphous Si₃N₄, eV": {"over_valence": 2.11, "under_conduction": 2.33}, "at the fixed atoms of charge 0": {"vertical_level_eV": 1.06, "relaxation_energy_eV": 0.44}, "eV in a cell of twice the area": 0.63}}], "U = E(q+1) + E(q−1) − 2E(q), in eV, by q": {"0": {"HSE06": -1.0, "HISS": -0.94, "TASK": -0.81, "r²SCAN": -0.74}}, "charge_states": [{"charge": "+1", "formation_energy_eV": {"HSE06": -0.42, "HISS": -0.62, "r²SCAN": -0.08}, "in_HSE06": {"net_spin_moment_mu_B": 0, "atoms": [{"atom": "H281", "bonds_angstrom": {"N276": 1.023}, "iao_charge": 0.32}], "new_bonds_angstrom": {"N276–H281": 1.02}, "largest_move_of_a_host_atom_angstrom": {"within 5 Å": 0.22, "beyond": 0.09}, "included_correction_for_periodic_images_eV": 0.11, "near_atoms_angstrom": {"H140": [0.05, 0.45, 2.06], "Si112": [-1.65, 0.88, -1.38], "N237": [-2.14, 1.24, 0.34], "N153": [2.21, 1.52, 0.17], "N139": [0.48, 1.32, 2.34], "Si116": [2.26, 0.91, -1.44], "Si99": [-1.42, -1.37, -2.09], "Si205": [1.12, 2.39, 1.18], "Si101": [0.3, 1.85, -2.31], "H166": [-1.17, -1.65, 2.24], "Si111": [0.48, -2.68, -1.47], "N165": [-0.24, -1.67, 2.62], "H281": [-0.87, -3.1, 0.33], "N276": [0.14, -3.26, 0.25], "N225": [-0.18, 3.26, 0.36], "Si100": [2.45, -1.44, -1.89], "Si215": [0.83, -2.82, 1.89]}}, "change of HSE06's formation energy in a cell of twice the area, eV": 0.01, "higher_forms_without_the_electronic_search": {"r²SCAN": [{"eV_higher": 0.1, "net_spin_moment_mu_B": 0, "new_bonds_angstrom": {"N276–H281": 1.03}}, {"eV_higher": 0.35, "net_spin_moment_mu_B": 0, "new_bonds_angstrom": {"N276–H281": 1.03}}, {"eV_higher": 0.67, "net_spin_moment_mu_B": 0, "new_bonds_angstrom": {"Si100–H281": 1.6, "Si116–H281": 1.65}, "broken_bonds_angstrom": {"Si100–Si116": 3.16}}, {"eV_higher": 0.76, "net_spin_moment_mu_B": 0, "new_bonds_angstrom": {"Si100–H281": 1.57, "Si111–H281": 1.62}, "broken_bonds_angstrom": {"Si100–Si111": 3.16}}, {"eV_higher": 1.15, "net_spin_moment_mu_B": 0, "new_bonds_angstrom": {"Si112–H281": 1.49}, "broken_bonds_angstrom": {"Si104–Si112": 3.44}}]}}, {"charge": "0", "formation_energy_eV": {"HSE06": 1.2, "HISS": 1.21, "r²SCAN": 1.06}, "in_HSE06": {"net_spin_moment_mu_B": 1, "atoms": [{"atom": "H281", "bonds_angstrom": {"Si112": 1.503}, "iao_charge": -0.15}, {"atom": "Si104", "bonds_angstrom": {"Si92": 2.287, "Si117": 2.33, "Si113": 2.336}, "bond_angles_degrees": [108.1, 111.5, 112.2], "iao_charge": -0.11, "iao_charge_in_the_clean_stack": -0.11}, {"atom": "Si112", "bonds_angstrom": {"H281": 1.503, "N237": 1.803, "Si99": 2.354, "Si101": 2.362}, "bond_angles_degrees": [95.2, 98.2, 100.8, 103.3, 124.6, 125.9], "iao_charge": 0.49, "iao_charge_in_the_clean_stack": 0.4}], "new_bonds_angstrom": {"Si112–H281": 1.5}, "broken_bonds_angstrom": {"Si104–Si112": 3.12}, "largest_move_of_a_host_atom_angstrom": {"within 5 Å": 0.83, "beyond": 0.05}, "hirshfeld_spins": {"Si104": 0.4, "Si112": 0.06}, "hyperfine_couplings_MHz": [{"atom": "Si104", "isotope": "Si-29", "isotropic": -204.9, "principal_values": [-318.0, -148.6, -148.2]}, {"atom": "Si108", "isotope": "Si-29", "isotropic": -20.1, "principal_values": [-30.5, -15.1, -14.8]}, {"atom": "H281", "isotope": "H-1", "isotropic": 24.2, "principal_values": [23.2, 23.9, 25.5]}, {"atom": "Si113", "isotope": "Si-29", "isotropic": 9.0, "principal_values": [1.6, 12.2, 13.2]}], "localised_orbitals": [{"eV": 1.04, "spin": "down", "filling": 0.0, "share_on_the_near_atoms": 0.68, "largest_shares": {"Si104": 0.33, "Si112": 0.05}}], "included_correction_for_periodic_images_eV": 0.0, "near_atoms_angstrom": {"H281": [0.0, 0.0, 0.0], "Si112": [-1.08, 0.56, -0.88], "H140": [0.09, 0.42, 2.05], "N237": [-2.2, 1.26, 0.35], "N139": [0.51, 1.31, 2.32], "N153": [2.27, 1.62, 0.13], "Si116": [2.28, 0.93, -1.46], "Si205": [1.14, 2.39, 1.17], "Si99": [-1.43, -1.43, -2.09], "Si101": [0.29, 1.84, -2.32], "H166": [-1.18, -1.74, 2.21], "N165": [-0.24, -1.67, 2.59], "Si111": [0.45, -2.73, -1.38], "N225": [-0.19, 3.24, 0.36], "N276": [0.35, -3.32, 0.23], "Si100": [2.4, -1.45, -1.89], "Si215": [0.84, -2.8, 1.82], "Si104": [-3.44, 1.89, -2.43], "Si113": [-3.35, 4.05, -1.56], "Si117": [-5.34, 0.84, -1.58], "Si92": [-3.43, 1.88, -4.72]}}, "change of HSE06's formation energy in a cell of twice the area, eV": 0.01, "higher_forms_without_the_electronic_search": {"r²SCAN": [{"eV_higher": 0.27, "net_spin_moment_mu_B": 1, "new_bonds_angstrom": {"Si111–H281": 1.52}, "broken_bonds_angstrom": {"Si102–Si111": 3.13}}, {"eV_higher": 0.4, "net_spin_moment_mu_B": 1, "new_bonds_angstrom": {"Si100–H281": 1.56}, "broken_bonds_angstrom": {"Si88–Si100": 2.8}}]}}, {"charge": "−1", "formation_energy_eV": {"HSE06": 1.82, "HISS": 2.09, "r²SCAN": 1.47}, "in_HSE06": {"net_spin_moment_mu_B": 0, "atoms": [{"atom": "H281", "bonds_angstrom": {"Si112": 1.544}, "iao_charge": -0.21}], "new_bonds_angstrom": {"Si112–H281": 1.54}, "largest_move_of_a_host_atom_angstrom": {"within 5 Å": 0.53, "beyond": 0.12}, "included_correction_for_periodic_images_eV": 0.09, "near_atoms_angstrom": {"H281": [-0.16, 0.14, -0.15], "Si112": [-1.28, 0.68, -1.07], "H140": [0.07, 0.44, 2.01], "N237": [-2.22, 1.28, 0.42], "N139": [0.5, 1.3, 2.31], "N153": [2.27, 1.63, 0.12], "Si205": [1.12, 2.38, 1.15], "Si116": [2.3, 0.93, -1.47], "Si99": [-1.39, -1.42, -2.11], "Si101": [0.33, 1.81, -2.35], "H166": [-1.17, -1.69, 2.19], "N165": [-0.24, -1.68, 2.59], "Si111": [0.45, -2.74, -1.39], "N225": [-0.2, 3.24, 0.35], "N276": [0.35, -3.33, 0.23], "Si100": [2.41, -1.45, -1.89], "Si215": [0.84, -2.81, 1.81]}}, "change of HSE06's formation energy in a cell of twice the area, eV": 0.02, "higher_forms_without_the_electronic_search": {"r²SCAN": [{"eV_higher": 0.31, "net_spin_moment_mu_B": 0, "new_bonds_angstrom": {"Si100–H281": 1.53}, "broken_bonds_angstrom": {"Si88–Si100": 3.07}}, {"eV_higher": 0.36, "net_spin_moment_mu_B": 0, "new_bonds_angstrom": {"Si111–H281": 1.58}}, {"eV_higher": 0.56, "net_spin_moment_mu_B": 0, "new_bonds_angstrom": {"Si99–H281": 1.57}, "broken_bonds_angstrom": {"Si87–Si99": 2.74}}]}}], "agreement_of_the_functionals": {"formation_energies_of_one_sign": "3 of 3"}, "run_times": ["r²SCAN relaxation in our DFT code, 23 runs (280 to 281 atoms): 68 to 780 s each on 16 vCPUs (AMD EPYC, AMD EPYC 9755, Intel Xeon).", "search of the defect's forms with the learned potential PET-MAD, 2 runs (281 atoms): 346 to 866 s each on 16 vCPUs (AMD EPYC, Intel Xeon).", "r²SCAN single point with a search for lower states in our DFT code, 4 runs (280 to 281 atoms): 126 to 450 s each on 16 vCPUs (AMD EPYC, Intel Xeon).", "r²SCAN rough single points on the proposed forms in our DFT code, 8 runs (281 atoms): 71 to 227 s each on 16 vCPUs (AMD EPYC, AMD EPYC 9755, Intel Xeon).", "relaxations with a learned potential, and not DFT, 6 runs (281 atoms): 7 to 14 s each on one shared H100.", "HSE06 relaxation in our DFT code, 3 runs (280 to 281 atoms): 313 to 761 s each on 16 vCPUs (AMD EPYC, Intel Xeon).", "HSE06 single point with a search for lower states in our DFT code (280 atoms): 31 s on one H200.", "HSE06 relaxation in our DFT code, 4 runs (281 to 561 atoms): 14 to 80 s each on one H100.", "HSE06 single point with a search for lower states in our DFT code, 5 runs (281 atoms): 578 to 906 s each on 32 vCPUs (AMD EPYC, Intel Xeon).", "HISS single point with a search for lower states in our DFT code, 3 runs (281 atoms): 630 to 818 s each on 32 vCPUs (AMD EPYC, Intel Xeon).", "HISS single point with a search for lower states in our DFT code (280 atoms): 64 s on one H200.", "TASK single point with a search for lower states in our DFT code, 4 runs (280 to 281 atoms): 109 to 462 s each on 16 vCPUs (AMD EPYC, Intel Xeon).", "HSE06 relaxation in our DFT code (560 atoms): 37 s on one H200."]}